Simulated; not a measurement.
{"formula": "NH4BC4N4", "space_group": "I4_1/a", "property": "band gap", "method": {"name": "HSE06, without phonons or spin–orbit coupling, but for the values that name the coupling", "program": "dft", "known_error": "In our tests on crystals of molecules or rare-gas atoms, HSE06's gap was 2 to 4.6 eV narrower than our G₀W₀'s and 3.8 narrower than one measured band gap, though 0.3 above one edge of absorption."}, "notes": ["HSE06's band edges were sought on its k-mesh, at points where the ground state's bands lie at or near their edges, and where its own levels pointed to a narrower gap. So a place that symmetry doesn't fix is usually taken from those bands, and is only rough.", "Coordinates of k are in the reciprocal axes of the conventional cell."], "values": {"band_gap_eV": 7.74, "gap_type": "indirect", "valence_top_at": "zone-boundary point k = (0, 0, 1)", "conduction_bottom_at": "near k = (0.12, 0.51, 0)", "least_direct_gap_eV": 7.77, "least_direct_gap_at": "near k = (0.03, 0.54, 0.05)", "band_gap_with_spin_orbit_eV": 7.74}, "structure": {"origin_choice": 2, "cell": {"a": 6.969, "c": 14.326}, "sites": [["C", "16f", 0.1113, 0.1006, 0.1884], ["H", "16f", 0.0776, 0.1592, 0.5829], ["B", "4a", 0, 0.25, 0.125], ["N", "4b", 0, 0.25, 0.625], ["N", "16f", 0.1923, 0.4917, 0.7655]], "relaxed_in": "r²SCAN+rVV10", "starting_structure": "a measured one from the Crystallography Open Database"}, "ground_state": {"method": "r²SCAN+rVV10", "program": "dft", "energy_above_hull_meV_per_atom": 377, "band_gap_eV": 6.57, "magnetic_order": "none"}, "notes_on_the_results": {"notes": ["Spin–orbit coupling doesn't change the gap in r²SCAN on this structure, and so is taken not to change HSE06's.", "The remaining notes are on the crystal's structure and ground state.", "Its volume ends 7% smaller than in the measured structure from which it began. The calculation leaves out thermal and zero-point expansion."]}, "run_times": {"this_property": ["HSE06 single point with band energies (28 atoms, 16 k-points, bands at 4 k-points): 8 s on 16 vCPUs (AMD EPYC).", "r²SCAN single point (28 atoms, 32 k-points): 7 s on 4 vCPUs (Intel Xeon).", "r²SCAN single point (28 atoms, 128 k-points): 3 s on 16 vCPUs (AMD EPYC).", "r²SCAN single point with band energies, 2 runs (28 atoms, 32 k-points): 3 s (bands at 34 k-points) and 4 s (bands at 31 k-points) on 16 vCPUs (AMD EPYC).", "r²SCAN single point with band energies (28 atoms, 32 k-points, bands at 15 k-points): 10 s on 4 vCPUs (Intel Xeon).", "r²SCAN+SOC single point with band energies (28 atoms, 32 k-points, with a search for the band edges over many further k-points): 17 s on 16 vCPUs (Intel Xeon).", "Together these used 10 vCPU-minutes.", "Of these, the runs added for a study of the band edges with spin–orbit coupling (methods run: r²SCAN, r²SCAN+SOC) used 8.3 vCPU-minutes.", "A calculation may also rest on runs that weren't added for it."]}}